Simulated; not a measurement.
{"formula": "Y3Mg3IrPdCu", "space_group": "P-6", "property": "surface energy and work function", "of": {"face": "(1 0 -1 0)", "terminations": ["half a plane of Mg, with MgCu at 1.58 Å beneath it as cut", "half a plane of Mg, with Pd at 0.57 Å beneath it as cut"]}, "method": {"name": "r²SCAN on a slab", "program": "dft", "known_error": "In our r²SCAN tests, work functions were 0.2 eV too low on average and up to 0.7 (37 faces of 16 crystals), and five elements' mean surface energies within 21% of measurement; compounds' are untested."}, "notes": ["The surface stress is rough: in our test on one face of a metal, it went from 0.8 to 1.9 N/m with the mesh and the thickness.", "The cut leaves half of one plane on each side, and a face that ends in a whole plane can have very different values.", "The cut breaks 17.0 Y–Mg (3.22 to 3.38 Å), 6.8 Y–Pd (3.05 Å), 5.1 Mg–Pd (2.87 Å), 3.4 Mg–Cu (2.69 Å), 3.4 Mg–Mg (3.15 Å), 3.4 Y–Cu (3.09 Å) and 1.7 Mg–Ir (2.87 Å) bonds per nm², for the two new faces together.", "The slab's two sides differ, so its energy and stress are their means, and any pair of numbers is in the order of the terminations.", "The slab is bare and stoichiometric. A learned potential (PET-OMat) chose its cut and starting positions, from which r²SCAN relaxed it, with its middle held. A reconstruction may have been missed, and no other thickness was tried.", "The values leave out spin–orbit coupling."], "values": {"mean_surface_energy_J_per_m2": 1.1, "work_function_eV": [3.33, 3.48], "mean_tensile_surface_stress_averaged_over_directions_N_per_m": 0.6, "outer_atoms_move_out_from_slab_middle_A": [{"Mg": -0.01}, {"Mg": -0.02}]}, "structure": {"cell": {"a": 7.451, "c": 3.95}, "sites": [["Y", "3j", 0.0747, 0.3193, 0], ["Mg", "3k", 0.4224, 0.3335, 0.5], ["Ir", "1b", 0, 0, 0.5], ["Pd", "1d", "1/3", "2/3", 0.5], ["Cu", "1e", "2/3", "1/3", 0]], "relaxed_in": "r²SCAN", "starting_structure": "a calculated one from the Open Quantum Materials Database", "slab": {"atoms": 36, "thickness_A": 12.9, "surface_cell": {"a": 3.95, "b": 14.9, "gamma": 90.0}}}, "ground_state": {"method": "r²SCAN", "program": "dft", "energy_above_hull_meV_per_atom": 0, "magnetic_order": "none"}, "notes_on_the_results": {"notes": ["Another cut of this face gives 1.09 J/m², as the mean of its two sides."]}, "run_times": {"this_property": ["The learned potential PET-OMat, first guess at the structure, which DFT may not use (9 atoms): 11 s on 4 vCPUs (AMD EPYC).", "The learned potential PET-OMat, screening and relaxations of candidate slabs, 3 runs (at most 112 atoms): from 27 s (1 face) to 4.2 min (12 faces) on 16 vCPUs (AMD EPYC), summing to 6.2 min.", "r²SCAN relaxation in a fixed cell, 5 runs (cell with vacuum): from 38 s (18 atoms, 50 k-points, 5 steps) to 2.7 min (36 atoms, 30 k-points, 6 steps) on 16 vCPUs, summing to 6.8 min.", "r²SCAN single point, 9 runs: from 9 s (9 atoms, 1,088 k-points) to 2.1 min (36 atoms, 56 k-points, cell with vacuum) on 16 vCPUs, summing to 8.2 min.", "Together these used 5.7 vCPU-hours.", "These runs were for 5 cuts of its faces together."]}}